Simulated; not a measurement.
{"formula": "MgCu2", "space_group": "Fd-3m", "property": "relaxed structure and ground state", "method": {"name": "BEEF-vdW", "program": "VASP 6.6.1", "in_general": "The crystal is relaxed with density functional theory in VASP, a plane-wave PAW code, using BEEF-vdW, a nonlocal van der Waals functional that was trained on molecules, solids and surfaces, with spin. DFT starts from a learned potential's guess (PET-MAD or PET-OMat) where that lies near the starting structure, and from the starting structure too where the guess goes far. A few collinear magnetic orders are tried wherever a moment survives, and the relaxation keeps the starting symmetry unless such an order lowers it. All this is at 0 K, for perfectly ordered crystals, without zero-point energy, spin–orbit coupling or a Hubbard U. VASP gives the energies, forces and stresses, and our own optimiser moves the atoms and the cell, with the stress corrected for the finite cutoff."}, "structure": {"origin_choice": 2, "cell": {"a": 7.119}, "sites": [["Mg", "8a", 0.125, 0.125, 0.125], ["Cu", "16d", 0.5, 0.5, 0.5]], "relaxed_in": "BEEF-vdW", "starting_structure": "a measured one from the Crystallography Open Database", "before_relaxation": {"space_group": "Fd-3m", "origin_choice": 2, "cell": {"a": 7.021}, "sites": [["Mg", "8a", 0.125, 0.125, 0.125], ["Cu", "16d", 0.5, 0.5, 0.5]]}}, "values": {"volume_Å3_per_atom": 15.03, "density_g_per_cm3": 5.58, "formation_energy_eV_per_atom": -0.138, "band_gap_eV": 0.0, "magnetic_order": "none"}, "measured": ["Measured at an unlisted temperature: a = 7.021 Å (Zeitschrift für Metallkunde 43, 396, 1952; COD 1524810). The relaxed volume is 4.2% larger."], "notes_on_the_results": {"notes": ["Relaxed MgCu₂: space group Fd-3m, 6 atoms in the primitive cell, 15.03 Å³ per atom, 5.58 g/cm³", "Neighbours: Mg has 12 Cu at 2.95 Å and 4 Mg at 3.08 Å. Cu has 6 Cu at 2.52 Å and 6 Mg at 2.95 Å [icosahedron].", "Formation energy: −0.138 eV per atom, from hcp Mg (space group P6_3/mmc) and fcc Cu (space group Fm-3m).", "Magnetism: no moments. No lower state came from starting with parallel spins.", "Band gap (BEEF-vdW): none, so it is a metal. The density of states at the Fermi level, averaged over about 0.1 eV, is 0.38 per eV per atom."]}, "run_times": {"this_calculation": ["VASP, BEEF-vdW single point, 4 runs (6 atoms): from 18 s (7×7×7 k-mesh, light settings) to 49 s (8×8×8 k-mesh) on 16 vCPUs, summing to 2.0 min.", "The learned potential PET-OMat, finite-difference Hessian to precondition DFT's relaxation (6 atoms): 10 s on 4 vCPUs (AMD EPYC).", "VASP, BEEF-vdW relaxation (6 atoms, 6×6×6 k-mesh, 3 steps): 44 s on 16 vCPUs (Intel Xeon).", "VASP, BEEF-vdW single point with band energies (6 atoms, 8×8×8 k-mesh, bands at 68 k-points): 54 s on 16 vCPUs (Intel Xeon).", "Together these used 59 vCPU-minutes."]}}